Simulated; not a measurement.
{"formula": "CaHCl", "space_group": "P4/nmm", "property": "effective masses", "method": {"name": "r²SCAN without spin–orbit coupling or phonons, as the bare bands' conductivity masses, averaged over each edge's carriers at 300 K", "program": "The DFT code and BoltzTraP2 26.3.1", "known_error": "We have no test on bands as narrow as its holes', whose masses depend strongly on the functional, and whose real carriers often hop as small polarons, while in our tests the electrons' masses of 12 semiconductors were 8% off HSE06's."}, "notes": ["A carrier's mass is the harmonic mean over directions.", "The distance to the next band is the least at one k-point, among the states within 0.1 eV of the edge.", "The remaining notes are on the crystal's structure and ground state.", "The gap in r²SCAN is typically 20 to 30% too narrow, by our tests."], "structure": {"origin_choice": 2, "cell": {"a": 3.806, "c": 6.914}, "sites": [["Ca", "2c", 0.25, 0.25, 0.1914], ["H", "2a", 0.75, 0.25, 0], ["Cl", "2c", 0.25, 0.25, 0.6532]], "relaxed_in": "r²SCAN", "starting_structure": "a calculated one from the Materials Project"}, "values": {"electron_mass_mₑ": 0.67, "electron_masses_by_direction_mₑ": {"in the ab plane": 0.56, "along c": 1.2}, "electron_density_of_states_mass_mₑ": 0.7, "effective_density_of_conduction_states_at_300_K_per_cm3": 1.5e+19, "conduction_bottom_at": "Z", "distance_to_the_next_conduction_band_eV": 1.06, "hole_mass_mₑ": 5.6, "hole_masses_by_direction_mₑ": {"in the ab plane": 4.0, "along c": 28}, "hole_density_of_states_mass_mₑ": 8.1, "effective_density_of_valence_states_at_300_K_per_cm3": 5.7e+20, "valence_top_at": "Z", "distance_to_the_next_valence_band_eV": 0.48}, "ground_state": {"method": "r²SCAN", "program": "dft", "energy_above_hull_meV_per_atom": 0, "magnetic_order": "none"}, "run_times": {"this_property": ["r²SCAN single point with band energies, 5 runs (6 atoms, 100 k-points): from 5 s (bands at 58 k-points) to 9 s (bands at 135 k-points) on 4 vCPUs (AMD EPYC), summing to 34 s.", "BoltzTraP2, band interpolation and Boltzmann transport (6 atoms, 3 bands, 233 irreducible k-points): 4 s on 4 vCPUs (Intel Xeon).", "Together these used 2.5 vCPU-minutes."]}}